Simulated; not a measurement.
{"formula": "ZnSc2S4", "space_group": "Fd-3m", "property": "relaxed structure and ground state", "method": {"name": "PBE", "program": "dft", "in_general": "The crystal is relaxed with density functional theory in a plane-wave PAW code, using PBE, a GGA functional, with spin. DFT starts from a learned potential's guess (PET-MAD or PET-OMat) where that lies near the starting structure, and from the starting structure too where the guess goes far. A few collinear magnetic orders are tried wherever a moment survives, and the relaxation keeps the starting symmetry unless such an order lowers it. All this is at 0 K, for perfectly ordered crystals, without zero-point energy, spin–orbit coupling, a Hubbard U or long-range dispersion forces."}, "structure": {"origin_choice": 2, "cell": {"a": 10.54}, "sites": [["Zn", "8a", 0.125, 0.125, 0.125], ["Sc", "16d", 0.5, 0.5, 0.5], ["S", "32e", 0.255, 0.255, 0.255]], "relaxed_in": "PBE", "starting_structure": "a calculated one from the Materials Project", "before_relaxation": {"space_group": "Fd-3m", "origin_choice": 2, "cell": {"a": 10.5}, "sites": [["Zn", "8a", 0.125, 0.125, 0.125], ["Sc", "16d", 0.5, 0.5, 0.5], ["S", "32e", 0.2544, 0.2544, 0.2544]]}}, "values": {"volume_Å3_per_atom": 20.91, "density_g_per_cm3": 3.22, "formation_energy_eV_per_atom": -1.61, "band_gap_eV": 0.57, "least_direct_gap_eV": 0.57, "magnetic_order": "none"}, "notes_on_the_results": {"notes": ["Relaxed ZnSc₂S₄: space group Fd-3m, 14 atoms in the primitive cell, 20.91 Å³ per atom, 3.22 g/cm³", "Neighbours: Zn has 4 S at 2.37 Å [ZnS₄ tetrahedron]. Sc has 6 S at 2.58 Å [ScS₆ octahedron]. S has 1 Zn at 2.37 Å and 3 Sc at 2.58 Å. The shortest Sc–Sc distance is 3.73 Å.", "Formation energy: −1.610 eV per atom, from hcp Zn (space group P6_3/mmc), hcp Sc (space group P6_3/mmc) and orthorhombic S₈ (space group Fddd).", "Magnetism: no moments survive from a start with parallel spins.", "Band gap (PBE): 0.57 eV, direct, at Γ."]}, "run_times": {"this_calculation": ["PBE single point, 3 runs (14 atoms): from 4 s (128 k-points) to 7 s (3×3×3 k-mesh, spin-polarised) on 4 vCPUs (AMD EPYC), summing to 15 s.", "PBE relaxation (14 atoms, 4×4×4 k-mesh, 5 steps): 6 s on 4 vCPUs (AMD EPYC).", "PBE single point with band energies, 2 runs (14 atoms, 5×5×5 k-mesh): 4 s (bands at 2 k-points) and 6 s (bands at 32 k-points) on 4 vCPUs (AMD EPYC).", "Together these used 2.1 vCPU-minutes."]}}